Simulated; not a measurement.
{"formula": "RbCaBr3", "space_group": "Pnma", "property": "band gap", "method": {"name": "HSE06, without phonons or spin–orbit coupling, but for the values that name the coupling", "program": "dft", "known_error": "In our tests on ten ionic halides to which it gave 4 to 6 eV, HSE06 was 1.1 to 2.6 eV narrower than the measured band gap."}, "notes": ["The change that spin–orbit coupling makes to the gap is from HSE06 made self-consistent with it."], "values": {"band_gap_eV": 5.96, "gap_type": "direct", "valence_top_at": "Γ", "conduction_bottom_at": "Γ", "least_direct_gap_eV": 5.96, "band_gap_with_spin_orbit_eV": 5.79, "least_direct_gap_with_spin_orbit_eV": 5.79}, "structure": {"cell": {"a": 8.028, "b": 11.119, "c": 7.648}, "sites": [["Rb", "4c", 0.0708, 0.25, 0.477], ["Ca", "4a", 0, 0, 0], ["Br", "4c", 0.4865, 0.25, 0.5843], ["Br", "8d", 0.1984, 0.5424, 0.6938]], "relaxed_in": "r²SCAN+rVV10", "starting_structure": "a calculated one from the Materials Cloud three-dimensional crystals database, as copied in the data set Massive Atomic Diversity"}, "ground_state": {"method": "r²SCAN+rVV10", "program": "dft", "energy_above_hull_meV_per_atom": 6, "band_gap_eV": 5.39, "magnetic_order": "none"}, "notes_on_the_results": {"notes": ["The remaining notes are on the crystal's structure and ground state.", "The crystal lies 6 meV per atom above another structure of this formula, one built by analogy with a form of KCaBr₃, in space group Cmcm."]}, "run_times": {"this_property": ["HSE06 single point with band energies (20 atoms, 8 k-points, bands at 5 k-points): 42 s on 16 vCPUs (AMD EPYC).", "r²SCAN+SOC single point with band energies (20 atoms, 12 k-points, with a search for the band edges over many further k-points): 29 s on 16 vCPUs (AMD EPYC).", "HSE06+SOC single point (20 atoms, 8 k-points): 93 s on 16 vCPUs (AMD EPYC).", "r²SCAN single point (20 atoms, 18 k-points): 17 s on 4 vCPUs (AMD EPYC).", "r²SCAN single point (20 atoms, 72 k-points): 10 s on 16 vCPUs (AMD EPYC).", "r²SCAN single point with band energies, 2 runs (20 atoms, 18 k-points): 11 s (bands at 23 k-points) and 18 s (bands at 60 k-points) on 16 vCPUs (AMD EPYC).", "r²SCAN single point with band energies (20 atoms, 18 k-points, bands at 12 k-points): 26 s on 4 vCPUs (AMD EPYC).", "Together these used 57 vCPU-minutes."]}}